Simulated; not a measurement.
{"material": "amorphous Hf₃₉Al₃₄Si₂₇ oxide", "family": "amorphous high-κ oxides", "design": {"base": "Hf", "second": "Al", "second_percent": 34, "third": "Si", "third_percent": 27, "fourth": null, "fourth_percent": 0, "nitrogen": 0}, "nominal_atomic_percent": {"Al": 12.01, "Hf": 13.78, "O": 64.66, "Si": 9.54}, "method": "One cell of this glass, which learned potentials quenched from the melt and DFT then relaxed. One cell's values scatter about the glass's. Springs kept the hot anions from pairing. So fast a quench leaves more disorder than a real glass has, and the composition may really crystallise or unmix. VASP then calculated the cells in r²SCAN+rVV10 at one k-point, without spin. A cell counts as relaxed if no force is over 0.15 eV/Å. A learned potential proposes how the ions follow a strain or a field, and directions in which it slides are pinned. That can leave one cell's modulus a fifth too high. The moduli are Voigt's averages, an upper bound. Neighbours are counted within 1.32 times the cation's usual distance to its three nearest anions, and their means are over the cations. The mean bond length averages each kind of bond's median. The formation energy is from the elements' crystals and molecules, whose runs had their own cutoff and k-meshes, with no correction. The electrons' responses are plain r²SCAN's. The spectrum is of independent electrons on a finer mesh, with the empty bands raised by HSE06's shift. Tauc's line is fitted where α is 30,000 to 200,000 per cm, and no gap is given where it ends well below the cells' lowest transitions. The index is at 633 nm, from ε∞ in a finite field, with that spectrum's dispersion.", "check_against_measurements": {"summary": "Against measurements on dense films and bulk glasses of oxides and oxynitrides, this method's mean error, and its root-mean-square error in a change, were: density 1% low and 5% (45 cases); Young's modulus 18% low and 21% (29 cases); index 1% high and 3% (34 cases); dielectric constant κ 3% low and 37% (76 cases); Tauc gap 13% low and 23% (31 cases, and 1 with no value). Over amorphous materials of all sorts, they were 1% high and 2% for 50 bond lengths, and 1% high and 13% for 53 coordination numbers. No formation energy or thermal conductivity was compared.", "properties": {"density": {"bar": "met", "least_change_taken_as_resolved": "12%"}, "Young's modulus": {"bar": "missed, with an error in a change of 21% (23% among films), against a bar of 11% and 64% for predicting no change", "least_change_taken_as_resolved": "26%"}, "refractive index": {"bar": "missed, with an error in a change of 4.1% among films, against a bar of 3.5% and 19% for predicting no change", "least_change_taken_as_resolved": "7%"}, "dielectric constant κ": {"bar": "missed, with an error in a change of 37% (45% among films), against a bar of 15% and 90% for predicting no change", "least_change_taken_as_resolved": "57%"}, "Tauc gap": {"bar": "missed, with an error in a change of 23%, against a bar of 9% and 39% for predicting no change", "least_change_taken_as_resolved": "26%"}, "mean bond length": {"bar": "missed, with an error in a change of 2.7% among films, against a bar of 2% and 22% for predicting no change", "least_change_taken_as_resolved": "4%"}, "mean coordination number": {"bar": "missed, with an error in a change of 13% (15% among films), against a bar of 10% and 69% for predicting no change", "least_change_taken_as_resolved": "17%"}}}, "atoms_in_the_cell": {"Al": 12, "Hf": 14, "O": 66, "Si": 10}, "density_g_per_cm3": 5.426, "youngs_modulus_gpa": 128.002, "mean_coordination": 5.028, "mean_bond_length_angstrom": 1.911, "formation_energy_ev_per_atom": -3.331, "static_dielectric_constant": 9.687, "refractive_index": 1.787, "tauc_gap_ev": 5.771, "bulk_modulus_gpa": 105.387, "shear_modulus_gpa": 49.324, "electronic_dielectric_constant": 3.127, "hse06_gap_between_levels_at_gamma_ev": 5.55, "failures": [], "structure_from_the_learned_potential": {"cubic_cell_side_angstrom": 10.851, "positions_angstrom": {"Al": [[1.136, 2.969, 1.731], [0.735, 8.317, 4.453], [4.152, 6.515, 1.972], [8.308, 3.716, 0.589], [3.548, 10.789, 4.203], [3.075, 6.539, 5.088], [4.868, 4.395, 4.148], [9.417, 1.12, 0.928], [6.956, 6.774, 5.248], [4.213, 2.44, 2.333], [8.539, 5.714, 2.287], [6.87, 8.033, 2.884]], "Hf": [[8.717, 10.533, 4.81], [2.804, 10.241, 7.736], [2.818, 4.608, 10.237], [6.445, 1.829, 4.098], [5.882, 9.493, 6.239], [8.75, 7.833, 7.572], [4.854, 7.083, 8.169], [0.909, 6.538, 0.815], [9.723, 8.635, 1.896], [6.865, 7.048, 10.752], [9.67, 2.91, 3.942], [10.7, 9.921, 9.826], [1.741, 6.526, 7.956], [2.873, 0.988, 10.56]], "O": [[4.375, 8.878, 7.569], [7.608, 6.495, 3.523], [1.897, 5.245, 5.088], [4.15, 6.036, 3.726], [6.021, 5.667, 9.371], [3.994, 5.163, 0.901], [6.495, 7.45, 6.966], [7.829, 1.931, 0.982], [6.535, 3.814, 7.68], [9.676, 3.607, 10.351], [2.147, 4.317, 8.137], [1.582, 10.731, 9.465], [4.083, 10.527, 5.849], [6.749, 0.225, 5.227], [8.485, 6.322, 6.066], [10.504, 1.997, 1.919], [1.027, 5.944, 9.816], [4.379, 3.572, 9.445], [3.351, 3.478, 3.783], [10.43, 7.044, 4.46], [9.537, 10.266, 0.823], [0.894, 8.782, 2.694], [1.859, 8.452, 8.161], [2.434, 10.289, 0.962], [6.804, 3.121, 10.14], [10.247, 1.268, 5.134], [1.888, 0.523, 4.145], [1.344, 2.657, 10.445], [10.672, 6.539, 7.059], [8.301, 1.316, 3.475], [0.86, 3.272, 3.542], [9.882, 9.298, 8.239], [5.683, 3.424, 2.875], [10.043, 1.133, 10.066], [1.411, 4.656, 1.214], [6.064, 5.213, 5.363], [2.691, 2.147, 1.508], [5.606, 7.44, 1.71], [8.872, 3.995, 2.393], [7.658, 5.351, 0.754], [8.356, 9.285, 3.313], [2.794, 1.672, 8.271], [4.228, 10.715, 9.456], [6.497, 10.314, 7.968], [7.763, 3.121, 5.261], [4.982, 1.768, 0.74], [10.07, 4.465, 5.152], [8.162, 9.189, 6.163], [5.289, 2.963, 5.458], [0.101, 8.319, 0.165], [8.221, 7.374, 9.381], [2.216, 8.004, 5.18], [3.623, 6.35, 6.765], [1.283, 0.065, 6.691], [2.681, 7.526, 1.498], [3.525, 9.365, 3.169], [3.399, 6.349, 9.349], [5.698, 8.493, 9.794], [0.228, 2.612, 8.091], [7.922, 8.003, 1.316], [6.643, 0.198, 10.364], [10.71, 9.778, 4.884], [10.044, 6.54, 1.847], [1.863, 2.77, 5.973], [6.102, 8.224, 4.52], [4.685, 1.048, 3.382]], "Si": [[6.541, 3.801, 6.088], [5.745, 10.091, 9.351], [6.448, 1.677, 0.106], [5.859, 4.061, 9.147], [0.741, 0.321, 5.235], [10.719, 2.585, 9.662], [1.972, 3.708, 4.648], [2.434, 9.114, 2.048], [1.825, 2.806, 7.614], [10.036, 5.988, 5.615]]}}, "structure_relaxed_by_dft": {"cubic_cell_side_angstrom": 10.838, "positions_angstrom": {"Al": [[1.133, 2.975, 1.716], [0.739, 8.312, 4.448], [4.145, 6.517, 1.963], [8.285, 3.712, 0.591], [3.544, 10.779, 4.198], [3.092, 6.54, 5.083], [4.869, 4.388, 4.132], [9.399, 1.109, 0.939], [6.941, 6.768, 5.242], [4.208, 2.436, 2.323], [8.522, 5.716, 2.28], [6.865, 8.04, 2.882]], "Hf": [[8.705, 10.53, 4.81], [2.8, 10.222, 7.725], [2.806, 4.597, 10.235], [6.44, 1.827, 4.079], [5.883, 9.488, 6.235], [8.736, 7.82, 7.566], [4.853, 7.089, 8.182], [0.903, 6.541, 0.801], [9.716, 8.617, 1.909], [6.841, 7.032, 10.752], [9.662, 2.91, 3.929], [10.673, 9.918, 9.818], [1.746, 6.499, 7.927], [2.875, 1.007, 10.524]], "O": [[4.383, 8.884, 7.57], [7.595, 6.495, 3.521], [1.917, 5.239, 5.103], [4.147, 6.026, 3.712], [6.002, 5.647, 9.37], [4.006, 5.159, 0.897], [6.485, 7.436, 6.959], [7.821, 1.931, 0.991], [6.514, 3.799, 7.674], [9.642, 3.62, 10.323], [2.161, 4.309, 8.117], [1.58, 10.702, 9.461], [4.071, 10.523, 5.848], [6.738, 0.234, 5.225], [8.468, 6.316, 6.054], [10.493, 1.999, 1.913], [1.034, 5.926, 9.793], [4.362, 3.534, 9.447], [3.354, 3.469, 3.777], [10.417, 7.044, 4.456], [9.519, 10.246, 0.831], [0.9, 8.779, 2.693], [1.873, 8.428, 8.142], [2.433, 10.289, 0.957], [6.793, 3.112, 10.136], [10.236, 1.276, 5.126], [1.884, 0.52, 4.132], [1.317, 2.663, 10.435], [10.652, 6.534, 7.054], [8.299, 1.309, 3.463], [0.861, 3.278, 3.531], [9.885, 9.275, 8.222], [5.681, 3.419, 2.857], [10.016, 1.133, 10.056], [1.421, 4.662, 1.213], [6.055, 5.201, 5.349], [2.694, 2.169, 1.483], [5.595, 7.452, 1.711], [8.858, 3.995, 2.389], [7.632, 5.34, 0.757], [8.336, 9.279, 3.311], [2.774, 1.664, 8.278], [4.233, 10.719, 9.428], [6.531, 10.271, 7.975], [7.764, 3.111, 5.252], [4.976, 1.754, 0.747], [10.071, 4.459, 5.153], [8.148, 9.177, 6.153], [5.286, 2.951, 5.444], [0.095, 8.312, 0.168], [8.196, 7.377, 9.38], [2.218, 7.997, 5.179], [3.638, 6.359, 6.758], [1.275, 0.065, 6.686], [2.68, 7.522, 1.49], [3.533, 9.354, 3.168], [3.395, 6.329, 9.333], [5.669, 8.478, 9.799], [0.219, 2.618, 8.075], [7.931, 7.959, 1.32], [6.637, 0.18, 10.376], [10.692, 9.767, 4.871], [10.039, 6.522, 1.847], [1.858, 2.756, 5.961], [6.093, 8.223, 4.522], [4.681, 1.041, 3.371]], "Si": [[6.537, 3.789, 6.08], [5.742, 10.071, 9.349], [6.443, 1.666, 0.115], [5.838, 4.041, 9.141], [0.737, 0.323, 5.227], [10.683, 2.589, 9.644], [1.975, 3.703, 4.642], [2.439, 9.112, 2.041], [1.817, 2.799, 7.602], [10.018, 5.982, 5.608]]}}, "run_times": ["melt and quench on the learned potential PET-MAD-S 1.6 (with VASP's single points, to correct its pressure), 6 runs (99 to 102 atoms): 6,218 to 6,604 s each on 4 vCPUs (AMD EPYC).", "r²SCAN+rVV10 relaxation in VASP, 6 runs (99 to 102 atoms): 221 to 471 s each on 16 vCPUs (AMD EPYC, Intel Xeon).", "r²SCAN response to a field in VASP, 4 runs (99 to 102 atoms): 772 to 1,928 s each on 16 vCPUs (AMD EPYC, Intel Xeon).", "r²SCAN+rVV10 force constants in VASP, 4 runs (99 to 102 atoms): 394 to 678 s each on 16 vCPUs (AMD EPYC, Intel Xeon).", "r²SCAN+rVV10 elastic constants in VASP, 6 runs (99 to 102 atoms): 694 to 1,423 s each on 16 vCPUs (AMD EPYC, Intel Xeon).", "HSE06 levels in VASP, 4 runs (99 to 102 atoms): 141 to 154 s each on 16 vCPUs (AMD EPYC, Intel Xeon).", "r²SCAN optical spectrum in VASP, 4 runs (99 to 102 atoms): 380 to 671 s each on 16 vCPUs (AMD EPYC, Intel Xeon).", "r²SCAN response to a field in VASP (again, by damped steps, as the Born charges had missed their sum rule) (99 atoms): 1,523 s on 16 vCPUs (AMD EPYC)."]}